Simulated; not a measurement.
{"formula": "YAlSe3", "space_group": "Pm", "property": "large polarons", "method": {"name": "r²SCAN+rVV10, by Fröhlich's model and Feynman's solution of it, from the band masses, the Born charges and the vibrations at Γ, with the response to a field in r²SCAN", "program": "dft", "known_error": "In our tests on six simple semiconductors and halides, the electrons' coupling lay within 20% of the value that follows from measurements in five (listed by Devreese, arXiv:cond-mat/0004497) and was half of it in CuCl (whose measured phonon we took from memory), and holes, edges of d or f bands and compounds of Pb, Bi or Po weren't tested."}, "notes": ["Spin–orbit coupling is left out. Where an edge is made of the levels of Se, other than s levels, it can change that carrier's mass severalfold, and the other values change with the mass.", "Masses are in electron masses, at the polar phonons' energy from each band edge, and α is the Fröhlich coupling. The model leaves out short-range forces, which can trap a carrier whatever its α.", "Here k is in the reciprocal vectors of the cell that is given.", "The remaining notes are on the crystal's structure and ground state.", "The gap in r²SCAN+rVV10 is typically 20 to 30% too narrow, by our tests."], "caution": "Some of these results are doubtful; see the notes after them.", "structure": {"cell": {"a": 7.256, "b": 3.887, "c": 10.224, "beta": 105.87}, "sites": [["Y", "1a", 0, 0, 0], ["Y", "1a", 0.0009, 0, 0.3758], ["Al", "1b", 0.2121, 0.5, 0.6527], ["Al", "1b", 0.5685, 0.5, 0.0159], ["Se", "1a", 0.3619, 0, 0.5849], ["Se", "1a", 0.6326, 0, 0.1611], ["Se", "1b", 0.127, 0.5, 0.2147], ["Se", "1b", 0.2325, 0.5, 0.8936], ["Se", "1b", 0.7407, 0.5, 0.8547], ["Se", "1b", 0.8812, 0.5, 0.5307]], "relaxed_in": "r²SCAN+rVV10", "starting_structure": "a calculated one from the Alexandria database"}, "values": {"electron_frohlich_coupling": null, "electron_polaron_binding_meV": null, "electron_polaron_mass_m_e": null, "hole_frohlich_coupling": null, "hole_polaron_binding_meV": null, "hole_polaron_mass_m_e": null, "mean_longitudinal_polar_phonon_meV": null}, "ground_state": {"method": "r²SCAN+rVV10", "program": "dft", "energy_above_hull_meV_per_atom": 25, "magnetic_order": "none"}, "notes_on_the_results": {"notes": ["A polar vibration is so soft that the coupling depends on small errors in the forces. The lowest polar one lies at 33 cm⁻¹, and its kinetic energy is 73% Se and 22% Y. Adding (2.5 meV)² to the square of each vibration's energy changes the coupling by more than our limit of 8%.", "ε∞ is 5.50 and ε₀ is 11.4, and 1/ε∞ − 1/ε₀, as a mean over directions, is 0.0941. The longitudinal polar modes that screen most lie between 5 and 46 meV. One mean stands for them only roughly. Of all this, only ε∞ counts as a value.", "Electrons, at Γ: the conductivity mass is 0.50, and α uses ⟨√m⟩² = 0.57. Summed over the polar modes, α is 1.98, and with a mean phonon of 21 meV the length √(ħ/2mω) is 17.9 Å. The polaron is bound by 42.8 meV, and its mass is 0.76. By direction and band, the masses run from about 0.26 to 1.2 or more, so one mass stands for them only roughly. None of these numbers for the electrons counts as a value, since they rest on that soft vibration.", "Holes, at a point near k = (0, 0.15, 0): the conductivity mass is 0.76, and α uses ⟨√m⟩² = 0.82. Summed over the polar modes, α is 2.21, and with a mean phonon of 23 meV the length √(ħ/2mω) is 14.4 Å. The polaron is bound by 51.2 meV, and its mass is 1.3. With the band's anisotropy, the coupling is taken to add to the polaron's mass as α = 2.60 would in a round band. By direction and band, the masses run from about 0.48 to 1.7 or more, so one mass stands for them only roughly. Another valley at the zone-boundary point k = (0.5, 0, −0.5), 0.05 eV further from the gap, is left out. None of these numbers for the holes counts as a value, since they rest on that soft vibration."]}, "run_times": {"this_property": ["r²SCAN+rVV10 finite-difference Γ-point phonons with their ground state (10 atoms, 60 k-points): 9 s on one H100 GPU.", "r²SCAN DFPT permittivity and Born charges with their ground state (10 atoms, 60 k-points, further k-points of its own for the field's response): 5 s on one H100 GPU.", "r²SCAN+rVV10 single point with band energies, 2 runs (10 atoms, 36 k-points): 12 s (bands at 105 k-points) and 18 s (bands at 197 k-points) on 16 vCPUs (AMD EPYC).", "r²SCAN+rVV10 single point with band energies, 4 runs (10 atoms, 36 k-points): from 11 s (bands at 1 k-point) to 16 s (bands at 5 k-points) on 4 vCPUs (AMD EPYC), summing to 52 s.", "Together these used 11 vCPU-minutes and 14 s of an H100."]}}